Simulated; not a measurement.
{"film": "amorphous InGaZnO₄ of low density (5.53 g/cm³)", "defect": "one added H", "method": "Plane-wave PAW DFT in VASP 6.6.1, with the potentials In_d, Ga_d_GW, Zn, O and H, at 450 eV, in a periodic amorphous cell of about 72 metal atoms, made self-consistent at the one k-point (¼, ¼, ¼). Each run begins with a rough one in PBEsol, which in a charged cell gives a BRMIX warning, as it starts from neutral atoms. Every run is a single point at a structure that r²SCAN relaxed in our DFT code, in a cell that a learned potential had quenched. A defect's structure is a minimum from a search about one site. It needn't be the lowest there, nor its charge the stable one. The cell has one defect for about 100 O, and a uniform background cancels any charge. Its O are matched to the perfect film's by the least movement, which also names any vacant site, and a distance from the defect is from the nearest of that site and its H. r²SCAN and LAK are meta-GGAs, and HSE06 is a screened hybrid. A shift is a core electron's binding energy, as XPS sees it, less its element's mean in the perfect cell. An initial-state shift has no hole, and is that of the depth of r²SCAN's 1s level, for the metals too. A shift with the hole comes from the cost in total energy of taking an electron from one atom's O 1s, In 3d, Ga 2p or Zn 2p shell and out of the cell, while the valence electrons relax, without spin, and the atoms and the other core electrons are held. That cost less the 1s level's depth is set against its mean over eight O, or two atoms of that metal, drawn at random from the perfect cell, and the difference is added to the initial-state shift. A defect's cell is aligned with the perfect one on the levels of the half of the atoms that lie furthest from the defect. The atoms described are any hydroxyl's O, the nearest metal to any H on metal and, where electrons are trapped, the nearby metal or pair of metals whose spheres gain most s electrons in r²SCAN. Beside an H, those must also match the metals that hold the electrons in our DFT code. If that leaves no O or no metal, the most changed one is added, which is that within 4 Å whose 1s level the defect moves most, up or down. In, Ga and Zn count as bonded to O within 2.65, 2.35 and 2.5 Å, and to H within 2.45, 2.2 and 2.25, and H to O within 1.3.", "film's_making": "The film is modelled by 8 cubic, periodic and stoichiometric cells of 168 atoms, with no surface and no hydrogen of their own. A learned potential cooled each from a melt, at 10 K/ps from 1,900 to 700 K, in a swollen box that it then released, which left it less dense, with wider voids. r²SCAN relaxed the cells to zero pressure, though a cube keeps a shear stress of about 1 GPa, and aged them: it put a vacancy (neutral, and +2) or a proton at each O, or a hydride beside each metal atom, relaxed, undid that and relaxed again, and kept any form that was over 0.04 eV lower with no O–O or metal–metal bond. A wider search can still find lower ones. A sputtered or ALD film isn't made so, and its structure may differ.", "known_errors": "An initial-state shift can have the wrong sign beside a defect: in our first 450 or so defects, r²SCAN's hole added 0.4 to 1.0 eV at a hydroxyl, and took 0.3 to 1.0 eV from a metal with trapped electrons, 0.2 ± 0.1 from a hydride's metal and 0.1 ± 0.2 from an O beside a vacancy. Beside a charged defect that was alone, with no free carriers, the shifts would be roughly 0.2 eV higher for each positive charge and lower for each negative one, which can be 100% of them, and that isn't added. The few drawn atoms leave the zero of the shifts with a hole unsure by about 0.04 eV, or 8% of a shift of 0.5 eV. In five defects' cells, a cutoff of 600 eV or four k-points moved r²SCAN's shifts by at most 0.01 eV, or 2% of their mean size. Between gases, such shifts were within about 5% of those of PySCF with all electrons, though each metal had only two or three gases. No larger cell was tried, and no second code has repeated a film.", "lab_check": "Against hydroxyls' measured O 1s shifts in eight crystalline hydroxides and oxyhydroxides, r²SCAN's were 14% (0.16 eV) off on average, mostly too small, which passes our bar of 25%. LAK's and HSE06's were 12% off. In amorphous InGaZnO₄, ZnGa₂O₄ and ZnAl₂O₄, seven separations of O 1s from a metal's line, less the same in that metal's own oxide, were 92% (0.23 eV) off in r²SCAN, which misses that bar, though the sources themselves scatter by 0.1 to 0.3 eV. The shifts of metal–metal bonds in GaSe and InSe had the right sign and were 33% too small, but are too few for a test. No shift at a vacancy or a hydride was checked.", "series": "XPS shifts: added H atoms in amorphous InGaZnO₄ of low density (5.53 g/cm³)", "cell": {"name": "cell 5, site 152", "atoms_with_no_defect": "In24 Ga24 Zn24 O96", "side_Å": 13.09, "film's_density_g/cm³": 5.53}, "charge": "−1", "hydrogen_is": "H on metal", "atoms_within_4_Å_of_the_defect_or_described_below,_by_their_numbers_in_this_cell,_xyz_in_Å": "H 168: 0.00 0.00 0.00; In 1: 0.49 -0.08 1.65; O 105: -0.13 -2.48 -0.96; O 126: 2.58 0.16 0.80; O 76: -0.88 2.61 0.28; O 107: -2.51 -1.06 0.56; O 160: 0.89 0.77 -2.54; Ga 38: -1.95 -2.01 -0.89; In 22: 0.34 -1.25 -2.64; O 152: -1.21 0.82 2.62; O 119: 0.00 -2.22 2.18; O 78: -1.76 -1.07 -2.46; Ga 24: 3.14 -1.39 0.02; O 102: 2.61 -1.32 -1.85; Ga 44: 0.61 3.43 -0.42; Zn 60: -2.06 -2.13 2.09; Zn 54: -1.06 2.70 2.23; Ga 45: 2.69 0.49 -2.47; O 81: 1.31 -0.19 3.60; O 154: 1.95 3.24 0.81", "about_this_form": ["This form came from a search for H on metal, which usually isn't the lowest at this charge: in r²SCAN a hydroxyl beside a metal–metal bond is often lower.", "The film doesn't go back once this defect is undone, so its changes include a lasting rearrangement."], "atoms": [{"line": "O 1s of atom 126", "is": "the most changed O within 4 Å", "neighbours_(and_how_many_O_each_metal_has)": "Ga at 1.82 Å (4 O), In at 2.16 Å (6 O), In at 2.28 Å (4 O)", "from_the_defect_Å": 2.71, "in_the_perfect_film": "Ga at 1.85 Å (4 O), In at 2.10 Å (5 O), In at 2.35 Å (6 O)", "moved_from_there_Å": 0.35, "initial-state_shift_in_r²SCAN_eV": -0.41, "of_which_the_change_from_the_perfect_film_eV": -0.65, "shift_with_the_hole_eV": {"r²SCAN": -0.63, "LAK": -0.6, "HSE06": -0.65}}, {"line": "In 3d of atom 1", "is": "the nearest metal to an H on metal", "neighbours": "O at 2.12, 2.15, 2.26 and 2.28 Å; H at 1.72 Å; nearest metal Zn at 3.24 Å", "from_the_defect_Å": 1.72, "in_the_perfect_film": "O at 2.10, 2.11, 2.15, 2.21 and 2.24 Å; nearest metal Zn at 2.93 Å", "moved_from_there_Å": 0.62, "initial-state_shift_in_r²SCAN_eV": -0.03, "of_which_the_change_from_the_perfect_film_eV": -0.38, "shift_with_the_hole_eV": {"r²SCAN": -0.26, "LAK": -0.23, "HSE06": -0.3}}], "other_atoms_within_4_Å": {"columns": "the atom (and its neighbours), its distance from the defect in Å, its initial-state shift in r²SCAN, and the change in that from the perfect film, in eV", "rows": ["O 105 (InGa2) 2.66 0.42 -0.05", "O 76 (InGaZn) 2.77 -0.05 -0.17", "O 107 (GaZn2) 2.78 0.06 0.41", "O 160 (In2Ga) 2.79 -0.04 0.02", "Ga 38 (4 O) 2.94 0.01 0.21", "In 22 (5 O) 2.94 0.51 0.09", "O 152 (In2Zn, was In2Zn2) 3.00 -0.59 -0.42", "O 119 (In2GaZn) 3.11 0.51 0.06", "O 78 (InGa2) 3.21 0.10 0.03", "Ga 24 (4 O) 3.43 0.11 -0.02", "O 102 (InGa2Zn) 3.46 0.71 0.04", "Ga 44 (4 O) 3.51 -0.24 0.03", "Zn 60 (4 O, was 5 O) 3.63 0.08 0.35", "Zn 54 (4 O) 3.66 -0.24 -0.47", "Ga 45 (4 O) 3.69 -0.13 0.06", "O 81 (In3, was In4) 3.84 -0.51 -0.05", "O 154 (InGaZn) 3.87 -0.18 0.22"]}, "initial-state_shifts_in_r²SCAN_of_the_cell's_96_O": {"mean_change_from_the_perfect_film_of_the_11_within_4_Å_eV": -0.05, "greatest_eV": {"here": 0.91, "at_the_same_sites_in_the_perfect_film": 0.98}, "number_over_+0.8_eV": {"here": 3, "at_the_same_sites_in_the_perfect_film": 4}}, "rough_addition_to_the_shifts_beside_the_defect_if_it_were_alone,_with_no_background_or_free_carriers,_as_a_point_charge_in_the_film's_calculated_static_permittivity_eV": -0.23, "mean_seconds_for_one_hole_on_16_vCPUs,_with_the_last_two_starting_from_r²SCAN's_orbitals": {"the start in PBEsol": 276, "r²SCAN": 609, "LAK": 612, "HSE06": 3091}, "run_times": ["r²SCAN ground state, with core levels and field gradients, in VASP, 2 runs (168 to 169 atoms): 616 to 653 s each on 16 vCPUs (Intel Xeon).", "single points with a core hole in r²SCAN, then LAK, then HSE06, in VASP, 2 runs (169 atoms): 3,105 to 6,075 s each on 16 vCPUs (Intel Xeon).", "LAK ground state, with core levels and field gradients, in VASP (169 atoms): 845 s on 16 vCPUs (Intel Xeon).", "HSE06 ground state, with core levels and field gradients, in VASP (169 atoms): 3,110 s on 16 vCPUs (Intel Xeon)."]}